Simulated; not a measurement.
{"formula": "Zr4CoN2", "space_group": "Cmcm", "property": "Bader charges", "method": {"name": "r²SCAN, with Bader's analysis of the density", "program": "our DFT code", "known_error": "In our tests on over 100 crystals, our DFT code's and VASP's mean charges of an element differed by 0.01 e in the median, and by about 0.3 e at most, in perchlorates, where our DFT code's match a calculation with all the electrons."}, "notes": ["Sites are numbered by element in the order of the structure's list, and are given only where an element's atoms differ by 0.05 e or more.", "A Bader charge is not an oxidation state: in a salt it's usually smaller, and in an alloy it also counts how the atoms share the space.", "Our own script averages the atoms' charges, and gives any maximum of the density on a bond between two like atoms of a non-metal or metalloid to those atoms.", "Electrons between the atoms, as in an electride, count as an atom's unless the density has a maximum there.", "The remaining notes are on the crystal's structure and ground state.", "r²SCAN can give a metal moments that are too large, or that the real one lacks, and can choose the wrong order."], "values": {"mean_charges_e": {"Zr": 1.49, "Co": -2.08, "N": -1.95}, "charges_of_unlike_sites_e": {"Zr1": 1.73, "Zr2": 1.13, "Zr3": 1.56}, "mean_basin_volumes_Å3": {"Zr": 14.3, "Co": 22.2, "N": 12.8}}, "structure": {"cell": {"a": 3.273, "b": 11.01, "c": 11.67}, "sites": [["Zr", "4a", 0, 0, 0], ["Zr", "4c", 0, 0.4336, 0.25], ["Zr", "8f", 0, 0.2684, 0.6113], ["Co", "4c", 0, 0.1117, 0.25], ["N", "8f", 0, 0.3662, 0.0595]], "relaxed_in": "r²SCAN", "starting_structure": "a calculated one from the Alexandria database"}, "ground_state": {"method": "r²SCAN", "program": "our DFT code", "energy_above_hull_meV_per_atom": 1, "magnetic_order": "antiferromagnetic"}, "run_times": {"this_property": ["Our DFT code, r²SCAN single point with Bader charges (28 atoms, 270 k-points, spin-polarised): 2.6 min on 16 vCPUs (AMD EPYC)."]}}